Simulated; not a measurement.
{"formula": "MgCuSi", "space_group": "C2/m", "property": "relaxed structure and formation energy", "method": {"name": "r²SCAN", "program": "dft", "known_error": "On alloys and other crystals with few anions or none in our tests, it missed measured formation enthalpies by 0.05 eV per atom and volumes by 1.5% on average. Its competing phases and elements may have used any of our builds. Put on one zero, their energies agreed within 0.13 meV per atom in nine of ten, but about one magnetic run in fifty ended in another state."}, "notes": ["A learned potential took the relaxation's first steps, and DFT finished it. No distortion of lower symmetry was looked for, except any that an order of spins or orbitals brings, so the crystal may be unstable against one.", "The hull is built from a list of measured and predicted phases of these elements, in the same method. Most of those were relaxed by a learned potential and then loosely by DFT, which in a few left the potential's cell as it was.", "In our tests the cohesive energies of 22 transition metals missed by 0.4 eV per atom on average, and a compound carries its elements' errors in proportion.", "The states at the Fermi level are averaged over about 0.1 eV.", "The formation energy is relative to hcp Mg, fcc Cu and diamond Si."], "values": {"formation_energy_eV_per_atom": -0.112, "energy_above_hull_meV_per_atom": 82, "cohesive_energy_eV_per_atom": 3.54, "band_gap_eV": 0.0, "states_at_fermi_level_per_eV_per_atom": 0.23, "unenhanced_sommerfeld_coefficient_mJ_per_K2_per_mol_of_atoms": 0.54, "density_g_per_cm3": 4.2, "volume_Å3_per_atom": 15.29, "magnetic_order": "none", "dimensions_of_bonding": 3, "is_polar": false, "nearest_neighbours_Å": {"Cu–Si": 2.35, "Mg–Si": 2.74}, "neighbours": {"Mg": "6 Si at 2.74 to 3.15 Å, 6 Cu at 2.86 to 2.95 Å and 4 Mg (1 at 3.21, 1 at 3.39 and 2 at 3.44 Å)", "Cu": "3 Si (2 at 2.35 and 1 at 2.43 Å), 1 Cu at 2.60 Å and 6 Mg at 2.86 to 2.95 Å", "Si": "3 Cu (2 at 2.35 and 1 at 2.43 Å), 1 Si at 2.37 Å and 6 Mg at 2.74 to 3.15 Å"}, "lowest_mixture_of_other_formulas": [{"formula": "Mg2Cu3Si", "space_group": "P6_3/mmc", "share_of_atoms": 0.667, "formation_energy_eV_per_atom": -0.241, "structure_is_from": "the Materials Project"}, {"formula": "Mg2Si", "space_group": "Fm-3m", "share_of_atoms": 0.167, "formation_energy_eV_per_atom": -0.204, "structure_is_from": "the Materials Project"}, {"formula": "Si", "share_of_atoms": 0.167}], "energy_above_that_mixture_meV_per_atom": 82}, "structure": {"cell": {"a": 9.37, "b": 4.005, "c": 6.396, "beta": 130.16}, "sites": [["Mg", "4i", 0.0557, 0, 0.2954], ["Cu", "4i", 0.3253, 0, 0.891], ["Si", "4i", 0.3446, 0, 0.2885]], "relaxed_in": "r²SCAN", "before_relaxation": {"source": "a calculated one from the Alexandria database", "space_group": "C2/m", "cell": {"a": 9.508, "b": 4.053, "c": 6.411, "beta": 130.72}, "sites": [["Mg", "4i", 0.0565, 0, 0.297], ["Cu", "4i", 0.3262, 0, 0.8875], ["Si", "4i", 0.3436, 0, 0.2879]]}}, "notes_on_the_results": {"notes": ["Another structure of this formula, one from Alexandria in space group P4/nmm, lies 43 meV per atom below the crystal. That structure has a formation energy of −0.156 eV per atom and 15.6 Å³ per atom, and is listed with 6 atoms in its primitive cell. On its own mesh of k-points, that structure's gap is zero in r²SCAN.", "No lower state came from starting with parallel spins."]}, "run_times": {"relaxation_and_ground_state": ["The learned potential PET-MAD, first guess at the structure, which DFT may not use (6 atoms): 12 s on 4 vCPUs (AMD EPYC).", "r²SCAN single point, 5 runs (6 atoms): from 8 s (360 k-points, light settings) to 22 s (360 k-points, spin-polarised, light settings) on 4 vCPUs (Intel Xeon), summing to 77 s.", "r²SCAN relaxation, 2 runs (6 atoms): 12 s (450 k-points, 7 steps) and 12 s (1,008 k-points, 6 steps) on 16 vCPUs (Intel Xeon).", "r²SCAN single point with band energies (6 atoms, 525 k-points, bands at 641 k-points): 9 s on 16 vCPUs (Intel Xeon).", "Together these used 15 vCPU-minutes."]}}